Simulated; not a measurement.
{"subject": "A step of wet etching: the Si–Si bond of SiH(OSiH₃)(SiH₃)–SiH₃, attacked in water by F⁻ with NH₄⁺, with 3 further water molecules", "context": "The cluster is a free molecule that stands for one site of silicon's native oxide, with no lattice to hold it. The etchant is met in ammonium fluoride. Clusters and etchants are crossed systematically, so this needn't be a workable etch, and one step's rate isn't a film's etch rate.", "cluster_smiles": "[SiH3]O[SiH:1]([SiH3])[SiH3:2]", "etchant_smiles": "[F-:3].[NH4+]", "numbered_atoms": "1 is the centre, 2 leaves it, and 3 or an atom like it attacks. Protons on N, O, S and halogens are free to move, so the names are of the starting forms.", "total_charge": 0, "method": {"search": "A learned potential (OrbMol-v2), with a correction for the solvent that we fitted to DFT, searched at random for the complexes, intermediates and saddles, with protons passing directly or by way of the other molecules. It kept only paths on which the named etchant breaks the named bond, though a water may bind the centre too, and which leave the cluster's other bonds whole. So an attack by another of the molecules, on another bond or on a capping group may be faster. Most of that search ran on a quicker network that we taught to copy the potential, which then refined the lowest. All structures are closed shells, so no path by way of radicals, or of the solid's own electrons and holes, was searched.", "structures_and_vibrations": "B3LYP-D4 in PySCF, in a C-PCM continuum of water with SMD's radii (but at least 2 Å for metals), then converged the lowest candidates, followed each saddle downhill to both its ends by relaxations in short steps, and gave the vibrations, by differences of its forces. Its basis is def2-SVP on H to F, and def2-TZVP on heavier atoms without the main groups' f functions, with diffuse functions on N, chalcogens and halogens. Every structure, vibration and energy here is from DFT or beyond. ", "energies": "Final energies are single points by PySCF, in the def2-TZVPD basis with density fitting, in SMD's continuum of water at 25 °C, with SMD18's radii for Br and I and at least 2 Å for each metal. Elements past Kr have def2's scalar-relativistic core potentials, and there is no other relativity, no spin–orbit coupling and no counterpoise correction. The second continuum is C-PCM, with 1.2 times the van der Waals radii (1.32 Å for H, and at least 2.4 Å for metals) and no surface tensions. The values in a vacuum are on the same structures. There most ions with two or more negative charges don't bind their last electrons, which only the basis holds in. CCSD(T) is a composite estimate of its basis limit in a vacuum, with ωB97M-V's solvation energy added: Hartree–Fock in quadruple zeta, MP2's correlation extrapolated from triple and quadruple zeta (both by PySCF), and Psi4's DLPNO-CCSD(T) less its local MP2 in triple zeta, with its normal cut-offs, but for a tight one on pairs and looser ones on triples. The bases are jun-cc-pV(n+d)Z for H, B to F and Al to Cl, cc-pwCVnZ for the d block, and aug-cc-pwCVnZ less its highest diffuse shell for the heavier p block, with core potentials from Cu on. The d block's outer cores and the heavier p block's d shells are correlated, and other cores are frozen. On 14 small reactions of ours, the local approximation was 0.014 eV (0.6% of their mean size) from canonical CCSD(T) on average, and at most 0.04 eV (3%), and bound every complex a little too weakly.", "charges_and_bond_orders": "Charges, Wiberg's bond orders (both in intrinsic atomic orbitals) and frontier levels are ωB97M-V's in SMD. Atoms are numbered by their lines in that point's own structure, and angles are in degrees.", "free_energies": "A free energy adds to each method's energy the zero-point and thermal terms of a rigid rotor and harmonic oscillator, with Grimme's free-rotor entropy for soft modes, at 1 mol/L. Each state is the lowest arrangement that was found for it, with no symmetry number or entropy of conformers, so values are for one bond. Changes of conformer and of hydrogen bonds, the moves of protons away from an intermediate's centre or within the reactants' and products' complexes, and a metal's uptake of water are all taken to be fast.", "barriers_and_rates": "The barrier is the largest rise in free energy along the path, from the separate reactants, their complex, or any intermediate that is reached before that rise's top. B3LYP-D4, with estimated thermal terms, judges which minima off the path are so reached. But where such a minimum seemed deep enough to raise the barrier, and its way in lay within about 30 kJ/mol of that top, ωB97M-V at 25 °C settles it for all methods. Every method's barrier is along the path that is lowest by ωB97M-V, which needn't be its own lowest. Rates are Eyring's, with no tunnelling or recrossing. The continuum is that of pure water at 25 °C at every temperature, which is a rough stand-in for a hot or concentrated bath, and its own entropy is counted in the energy. Bringing molecules together costs a gas's entropy here, so a barrier from the separate reactants probably grows too fast with temperature, by roughly 15 kJ/mol in 100 K, and these rates give no reliable activation energy."}, "known_errors": "These calculations missed their check against measurements, in every method. On 31 measured rates of molecules in water, ωB97M-V's barriers are 13 kJ/mol (17%) off on average, which is over a hundredfold in rate. It orders 49 of 53 clearly different pairs of molecules' rates rightly, but its differences are about as far off as the measured ones are large. Against 19 etch rates of Si, Ge and their compounds, each taken as one site's barrier, it's 27 kJ/mol (30%) off, and orders only 16 of 21 clear pairs rightly, so it doesn't predict selectivities. Its 22 activation energies are 30 kJ/mol (51%) too low on average. No molecule tested an oxidation, fluoride's attack on Si, or any bond of Si or Ge but Si–O, and nothing tested HfO₂, ZrO₂, a low-k film or any III–V compound but AlN. For Si–Si and Si–H bonds, ωB97M-V's barriers are 4 kJ/mol (5%) off on average against five etch rates of silicon, in baths with no oxidant. In our own tests, three new searches in place of the one, with an earlier and less thorough way of following them up, moved 102 barriers by 4 kJ/mol (6%) on average, 13 of them by over 10, and by at most 26. Converging and vibrating the structures again in a triple-zeta basis on every atom moved 21 smaller cases' barriers by 1.2 kJ/mol (1.4%) on average, and by at most 4. The forces leave out the grid's response. Adding it, on a finer grid, moved 34 structures' free energies by 0.3 kJ/mol on average (0.4% of a typical barrier), and by at most 3.", "separate_reactants": {"about": "The zero of every level is the cluster alone at 1 mol/L, and the etchant together with its waters at 1 mol/L, each in the continuum. That leaves out the coming together of F⁻ and NH₄⁺ from a dilute bath, whose free energy is −6 kJ/mol by ωB97M-V at 1 mol/L, from three waters round each. The etchant's waters are arranged as in a further search, for forms with fewer hydrogen bonds, whose softer vibrations lower the free energy. ", "cluster": {"centre": "Si3", "centre's_charge": 0.69, "centre's_neighbours": [{"atoms": "Si3–Si5", "group": "SiH₃, which leaves", "length_ang": 2.353, "bond_order": 0.96, "charge": 0.36}, {"atoms": "Si3–O2", "group": "O(Si)", "length_ang": 1.66, "bond_order": 0.72, "charge": -1.01, "hydrogen_bonds_accepted": 0, "angle_from_the_leaving_atom": 110}, {"atoms": "Si3–Si4", "group": "SiH₃", "length_ang": 2.354, "bond_order": 0.96, "charge": 0.35, "angle_from_the_leaving_atom": 111}, {"atoms": "Si3–H9", "group": "H", "length_ang": 1.487, "bond_order": 0.92, "charge": -0.14, "angle_from_the_leaving_atom": 110}], "highest_filled_eV": -9.36, "lowest_empty_eV": 0.817}, "etchant_with_its_waters": {"molecules": "F⁻ + NH₄⁺ + 3 H₂O", "highest_filled_eV": -11.274, "imaginary_modes_counted_as_real_per_cm": ["50i", "33i", "23i", "15i"]}}, "mechanism": "associative: the centre takes a new group, and the bond breaks afterwards", "lowest_path_found": [{"point": "the reactants' complex", "molecules": "Si₄H₁₀O + F⁻ + NH₄⁺ + 3 H₂O", "free_energy_at_25_C_kJ_per_mol": {"ωB97M-V": 27.1, "PBE0-D3(BJ)": 30.2, "r²SCAN-D4": 28.3, "LC-ωPBE-D3(BJ)": 31.5, "ωB97M-V in C-PCM": 27.8}, "energy_without_thermal_terms_by_ωB97M-V_kJ_per_mol": -43.8, "centre": "Si3", "centre's_charge": 0.68, "centre's_neighbours": [{"atoms": "Si3–Si5", "group": "SiH₃, which leaves", "length_ang": 2.348, "bond_order": 0.96, "charge": 0.36}, {"atoms": "Si3–O2", "group": "O(Si)", "length_ang": 1.688, "bond_order": 0.66, "charge": -1.02, "hydrogen_bonds_accepted": 0, "angle_from_the_leaving_atom": 107}, {"atoms": "Si3–Si4", "group": "SiH₃", "length_ang": 2.347, "bond_order": 0.96, "charge": 0.36, "angle_from_the_leaving_atom": 113}, {"atoms": "Si3–H14", "group": "H", "length_ang": 1.481, "bond_order": 0.93, "charge": -0.14, "angle_from_the_leaving_atom": 113}], "imaginary_modes_counted_as_real_per_cm": ["7i"]}, {"point": "held point 1", "what": "No lower saddle was found for this part, in which Si3–F6 forms. In its place this is the structure relaxed with Si3–F6 held apart, from which DFT falls to the bonded side when it's let go.", "force_left_on_that_bond_eV_per_ang": 0.08, "free_energy_at_25_C_kJ_per_mol": {"ωB97M-V": 53.1, "PBE0-D3(BJ)": 55.5, "r²SCAN-D4": 54.8, "LC-ωPBE-D3(BJ)": 55.8, "ωB97M-V in C-PCM": 52.4}, "energy_without_thermal_terms_by_ωB97M-V_kJ_per_mol": -19.8, "centre": "Si3", "centre's_charge": 0.64, "centre's_neighbours": [{"atoms": "Si3–Si5", "group": "SiH₃, which leaves", "length_ang": 2.349, "bond_order": 0.97, "charge": 0.39}, {"atoms": "Si3–O2", "group": "O(Si)", "length_ang": 1.688, "bond_order": 0.68, "charge": -1.0, "hydrogen_bonds_accepted": 1, "angle_from_the_leaving_atom": 107}, {"atoms": "Si3–Si4", "group": "SiH₃", "length_ang": 2.348, "bond_order": 0.97, "charge": 0.39, "angle_from_the_leaving_atom": 119}, {"atoms": "Si3–F6", "group": "F", "length_ang": 3.277, "bond_order": 0, "charge": -0.72, "hydrogen_bonds_accepted": 2, "angle_from_the_leaving_atom": 62}, {"atoms": "Si3–H14", "group": "H", "length_ang": 1.493, "bond_order": 0.92, "charge": -0.14, "angle_from_the_leaving_atom": 109}], "other_imaginary_modes_counted_as_real_per_cm": ["4i"]}, {"point": "intermediate 1", "what": "an adduct", "molecules": "Si₄H₁₀OF⁻ + NH₄⁺ + 3 H₂O", "free_energy_at_25_C_kJ_per_mol": {"ωB97M-V": 39.0, "PBE0-D3(BJ)": 42.9, "r²SCAN-D4": 42.4, "LC-ωPBE-D3(BJ)": 45.0, "ωB97M-V in C-PCM": 32.3}, "energy_without_thermal_terms_by_ωB97M-V_kJ_per_mol": -43.6, "centre": "Si3", "centre's_charge": 0.74, "centre's_neighbours": [{"atoms": "Si3–Si5", "group": "SiH₃, which leaves", "length_ang": 2.352, "bond_order": 0.95, "charge": 0.34}, {"atoms": "Si3–O2", "group": "O(Si)", "length_ang": 1.848, "bond_order": 0.46, "charge": -1.03, "hydrogen_bonds_accepted": 1, "angle_from_the_leaving_atom": 93}, {"atoms": "Si3–Si4", "group": "SiH₃", "length_ang": 2.35, "bond_order": 0.95, "charge": 0.34, "angle_from_the_leaving_atom": 125}, {"atoms": "Si3–F6", "group": "F", "length_ang": 1.857, "bond_order": 0.35, "charge": -0.65, "hydrogen_bonds_accepted": 1, "angle_from_the_leaving_atom": 87}, {"atoms": "Si3–H14", "group": "H", "length_ang": 1.492, "bond_order": 0.89, "charge": -0.17, "angle_from_the_leaving_atom": 118}]}, {"point": "held point 2", "what": "No lower saddle was found for this part, in which Si3–Si5 breaks. In its place this is the structure relaxed with Si3–Si5 held apart, from which DFT falls to the bonded side when it's let go.", "force_left_on_that_bond_eV_per_ang": 0.13, "free_energy_at_25_C_kJ_per_mol": {"ωB97M-V": 81.9, "PBE0-D3(BJ)": 91.1, "r²SCAN-D4": 91.4, "LC-ωPBE-D3(BJ)": 104.4, "ωB97M-V in C-PCM": 82.4}, "energy_without_thermal_terms_by_ωB97M-V_kJ_per_mol": 10.6, "centre": "Si3", "centre's_charge": 1.24, "centre's_neighbours": [{"atoms": "Si3–Si5", "group": "SiH₃, which leaves", "length_ang": 3.816, "bond_order": 0.05, "charge": -0.3}, {"atoms": "Si3–O2", "group": "O(Si)", "length_ang": 1.646, "bond_order": 0.73, "charge": -1.0, "hydrogen_bonds_accepted": 1, "angle_from_the_leaving_atom": 79}, {"atoms": "Si3–Si4", "group": "SiH₃", "length_ang": 2.349, "bond_order": 0.95, "charge": 0.34, "angle_from_the_leaving_atom": 71}, {"atoms": "Si3–F6", "group": "F", "length_ang": 1.645, "bond_order": 0.59, "charge": -0.58, "hydrogen_bonds_accepted": 1, "angle_from_the_leaving_atom": 177}, {"atoms": "Si3–H14", "group": "H", "length_ang": 1.478, "bond_order": 0.88, "charge": -0.17, "angle_from_the_leaving_atom": 75}]}, {"point": "intermediate 2", "what": "an intermediate with the bond broken and a new group on the centre", "molecules": "Si₃H₇OF + SiH₃⁻ + NH₄⁺ + 3 H₂O", "free_energy_at_25_C_kJ_per_mol": {"ωB97M-V": 72.2, "PBE0-D3(BJ)": 76.8, "r²SCAN-D4": 76.8, "LC-ωPBE-D3(BJ)": 91.4, "ωB97M-V in C-PCM": 67.1}, "energy_without_thermal_terms_by_ωB97M-V_kJ_per_mol": -2.9, "centre": "Si3", "centre's_charge": 1.18, "centre's_neighbours": [{"atoms": "Si3–Si5", "group": "SiH₃, which leaves", "length_ang": 3.096, "bond_order": 0.25, "charge": -0.21}, {"atoms": "Si3–O2", "group": "O(Si)", "length_ang": 1.645, "bond_order": 0.72, "charge": -1.01, "hydrogen_bonds_accepted": 0, "angle_from_the_leaving_atom": 93}, {"atoms": "Si3–Si4", "group": "SiH₃", "length_ang": 2.333, "bond_order": 0.95, "charge": 0.33, "angle_from_the_leaving_atom": 80}, {"atoms": "Si3–F6", "group": "F", "length_ang": 1.667, "bond_order": 0.54, "charge": -0.62, "hydrogen_bonds_accepted": 0, "angle_from_the_leaving_atom": 164}, {"atoms": "Si3–H14", "group": "H", "length_ang": 1.479, "bond_order": 0.86, "charge": -0.18, "angle_from_the_leaving_atom": 65}]}, {"point": "saddle 1", "what": "Between the two ends of its descents, H22 moves from N7 to O9 and H28 moves from O9 to Si5.", "unstable_mode_per_cm": "1234i", "that_mode_mostly_changes": ["O9–H28", "Si5–H28"], "free_energy_at_25_C_kJ_per_mol": {"ωB97M-V": 85.0, "PBE0-D3(BJ)": 87.0, "r²SCAN-D4": 78.0, "LC-ωPBE-D3(BJ)": 100.9, "ωB97M-V in C-PCM": 79.5}, "energy_without_thermal_terms_by_ωB97M-V_kJ_per_mol": 27.6, "centre": "Si3", "centre's_charge": 1.27, "centre's_neighbours": [{"atoms": "Si3–Si5", "group": "SiH₃, which leaves", "length_ang": 4.012, "bond_order": 0, "charge": 0.02}, {"atoms": "Si3–O2", "group": "O(Si)", "length_ang": 1.634, "bond_order": 0.75, "charge": -1.01, "hydrogen_bonds_accepted": 0, "angle_from_the_leaving_atom": 69}, {"atoms": "Si3–Si4", "group": "SiH₃", "length_ang": 2.348, "bond_order": 0.95, "charge": 0.35, "angle_from_the_leaving_atom": 72}, {"atoms": "Si3–F6", "group": "F", "length_ang": 1.635, "bond_order": 0.6, "charge": -0.59, "hydrogen_bonds_accepted": 0, "angle_from_the_leaving_atom": 172}, {"atoms": "Si3–H14", "group": "H", "length_ang": 1.479, "bond_order": 0.88, "charge": -0.18, "angle_from_the_leaving_atom": 83}], "other_changing_bonds": [{"atoms": "Si5–H28", "length_ang": 1.817, "bond_order": 0.6}, {"atoms": "N7–H22", "length_ang": 1.071, "bond_order": 0.72}, {"atoms": "O9–H28", "length_ang": 1.284, "bond_order": 0.36}]}, {"point": "the products' complex", "molecules": "Si₃H₈O₂F⁻ + SiH₄ + NH₄⁺ + 2 H₂O", "free_energy_at_25_C_kJ_per_mol": {"ωB97M-V": -63.1, "PBE0-D3(BJ)": -39.3, "r²SCAN-D4": -52.7, "LC-ωPBE-D3(BJ)": -45.7, "ωB97M-V in C-PCM": -70.3}, "energy_without_thermal_terms_by_ωB97M-V_kJ_per_mol": -137.1, "centre": "Si3", "centre's_charge": 1.27, "centre's_neighbours": [{"atoms": "Si3–Si5", "group": "SiH₄, which leaves", "length_ang": 4.114, "bond_order": 0, "charge": 0.57}, {"atoms": "Si3–O2", "group": "O(Si)", "length_ang": 1.813, "bond_order": 0.48, "charge": -1.02, "hydrogen_bonds_accepted": 1}, {"atoms": "Si3–Si4", "group": "SiH₃", "length_ang": 2.354, "bond_order": 0.9, "charge": 0.29}, {"atoms": "Si3–F6", "group": "F", "length_ang": 1.764, "bond_order": 0.45, "charge": -0.68, "hydrogen_bonds_accepted": 0}, {"atoms": "Si3–O8", "group": "OH", "length_ang": 1.703, "bond_order": 0.67, "charge": -0.87, "hydrogen_bonds_accepted": 1}, {"atoms": "Si3–H14", "group": "H", "length_ang": 1.493, "bond_order": 0.82, "charge": -0.23}]}], "barrier": {"at_25_C_kJ_per_mol": {"ωB97M-V": 85.0, "PBE0-D3(BJ)": 91.1, "r²SCAN-D4": 91.4, "LC-ωPBE-D3(BJ)": 104.4, "ωB97M-V in C-PCM": 82.4}, "range_over_the_methods_kJ_per_mol": 22.0, "that_range_as_percent_of_ωB97M-V's_barrier": 26, "by_ωB97M-V_it_runs": "from the separate reactants to saddle 1", "its_parts_by_ωB97M-V_kJ_per_mol": {"energy_in_a_vacuum": -52.9, "the_continuum": 80.5, "zero_point_energy": -5.8, "thermal_enthalpy": -4.7, "minus_T_times_entropy": 67.9}, "the_same_rise_by_the_structures'_B3LYP-D4_kJ_per_mol": 101.3}, "rates": [{"celsius": 25, "barrier_by_ωB97M-V_kJ_per_mol": 85.0, "log10_of_the_rate_per_second_with_1_mol_per_L_of_etchant_with_its_parts_together": {"ωB97M-V": -2.1, "PBE0-D3(BJ)": -3.2, "r²SCAN-D4": -3.2, "LC-ωPBE-D3(BJ)": -5.5, "ωB97M-V in C-PCM": -1.6}}, {"celsius": 80, "barrier_by_ωB97M-V_kJ_per_mol": 96.7, "log10_of_the_rate_per_second_with_1_mol_per_L_of_etchant_with_its_parts_together": {"ωB97M-V": -1.4, "PBE0-D3(BJ)": -2.3, "r²SCAN-D4": -2.3, "LC-ωPBE-D3(BJ)": -4.2, "ωB97M-V in C-PCM": -1.0}}], "another_path": {"mechanism": "direct: no adduct of the new group was found to lie on the path", "points": ["the reactants' complex", {"point": "saddle 2", "what": "Between the two ends of its descents, Si3–F6 forms and Si3–Si5 breaks.", "unstable_mode_per_cm": "54i", "that_mode_mostly_changes": ["Si3–Si5"], "free_energy_at_25_C_kJ_per_mol": {"ωB97M-V": 84.2, "PBE0-D3(BJ)": 87.2, "r²SCAN-D4": 86.5, "LC-ωPBE-D3(BJ)": 105.7, "ωB97M-V in C-PCM": 81.7}, "energy_without_thermal_terms_by_ωB97M-V_kJ_per_mol": 12.1, "centre": "Si3", "centre's_charge": 1.11, "centre's_neighbours": [{"atoms": "Si3–Si5", "group": "SiH₃, which leaves", "length_ang": 2.919, "bond_order": 0.39, "charge": -0.12}, {"atoms": "Si3–O2", "group": "O(Si)", "length_ang": 1.69, "bond_order": 0.63, "charge": -1.03, "hydrogen_bonds_accepted": 0, "angle_from_the_leaving_atom": 172}, {"atoms": "Si3–Si4", "group": "SiH₃", "length_ang": 2.328, "bond_order": 0.95, "charge": 0.32, "angle_from_the_leaving_atom": 81}, {"atoms": "Si3–F6", "group": "F", "length_ang": 1.662, "bond_order": 0.55, "charge": -0.58, "hydrogen_bonds_accepted": 1, "angle_from_the_leaving_atom": 85}, {"atoms": "Si3–H14", "group": "H", "length_ang": 1.478, "bond_order": 0.86, "charge": -0.17, "angle_from_the_leaving_atom": 72}]}, "intermediate 2", "saddle 1", "the products' complex"], "barrier_at_25_C_kJ_per_mol": {"ωB97M-V": 85.0, "PBE0-D3(BJ)": 87.2, "r²SCAN-D4": 86.5, "LC-ωPBE-D3(BJ)": 105.7, "ωB97M-V in C-PCM": 81.7}}, "net_reaction": {"about": "That bond's reaction with the neutral reagent, between separate molecules in the continuum with no explicit water, each at 1 mol/L but for water, which is pure. Against eight measured equilibria, ωB97M-V's net reactions are 28 kJ/mol (109%) too favourable for the four in which HF replaces a borate's OH, and 6 (47%) off on average for the rest. Against the NBS tables (Wagman et al., J. Phys. Chem. Ref. Data 11, Suppl. 2, 1982), ωB97M-V in SMD hydrates a lone HF 14 kJ/mol (43%) too weakly, and a water 4 kJ/mol (16%) too strongly, which by itself makes the side with HF too high.", "smiles": "F + [SiH3]O[SiH]([SiH3])[SiH3] >> F[SiH]([SiH3])O[SiH3] + [SiH4]", "free_energy_at_25_C_kJ_per_mol": {"ωB97M-V": -142.1, "PBE0-D3(BJ)": -117.6, "r²SCAN-D4": -135.6, "LC-ωPBE-D3(BJ)": -125.6, "CCSD(T)": -136.1, "ωB97M-V in C-PCM": -143.5}, "energy_without_thermal_terms_by_ωB97M-V_kJ_per_mol": -136.5}, "starts_in_the_search": 8566, "series": ["SiH–SiH₃, with SiH₃ or OSiH₃ on the centre, in which what changes is the number of OSiH₃ groups on the centre", "SiH(OSiH₃)(SiH₃)–SiH₃ with each etchant"], "structures_ang": {"the separate cluster": ["Si -1.988 0.115 1.607", "O -0.361 0.259 1.408", "Si 0.910 0.146 0.347", "Si 0.977 -1.999 -0.621", "Si 0.717 1.803 -1.314", "H -2.421 -1.257 1.243", "H -2.692 1.095 0.742", "H -2.300 0.384 3.029", "H 2.152 0.371 1.133", "H 2.162 -2.101 -1.514", "H 1.068 -3.056 0.421", "H -0.248 -2.240 -1.430", "H 0.690 3.165 -0.717", "H -0.537 1.604 -2.089", "H 1.871 1.711 -2.247"], "the reactants' complex": ["Si -3.172 3.000 -1.689", "O -2.814 1.428 -1.391", "Si -1.646 0.459 -0.653", "Si -1.594 1.050 1.618", "Si 0.384 0.873 -1.759", "F 0.097 -1.080 0.468", "N 2.298 -0.235 1.643", "O 1.522 -2.800 -0.918", "O -1.185 -2.935 1.836", "O 3.933 -1.842 -0.030", "H -3.209 3.235 -3.154", "H -2.148 3.890 -1.082", "H -4.500 3.324 -1.113", "H -2.160 -0.910 -0.884", "H -2.013 -0.069 2.505", "H -0.240 1.495 2.040", "H -2.526 2.188 1.876", "H 1.451 1.307 -0.820", "H 0.208 1.969 -2.756", "H 0.874 -0.319 -2.501", "H 2.357 -0.481 2.636", "H 3.042 -0.735 1.106", "H 2.417 0.778 1.542", "H 1.363 -0.530 1.242", "H 1.365 -2.636 -1.860", "H 0.933 -2.156 -0.444", "H -1.820 -2.465 2.396", "H -0.720 -2.217 1.336", "H 3.118 -2.221 -0.448", "H 4.386 -1.367 -0.743"], "held point 1": ["Si -1.371 -2.699 2.561", "O -0.759 -1.432 1.686", "Si 0.485 -1.215 0.565", "Si -0.488 -1.331 -1.569", "Si 1.615 0.746 1.193", "F 1.856 0.573 -1.814", "N 0.282 2.576 -2.050", "O 3.510 -1.394 -1.672", "O -2.096 1.026 1.979", "O -2.040 2.389 -0.410", "H -0.308 -3.272 3.421", "H -2.473 -2.165 3.393", "H -1.882 -3.748 1.646", "H 1.411 -2.374 0.728", "H -1.072 -0.048 -2.022", "H 0.450 -1.856 -2.592", "H -1.614 -2.307 -1.467", "H 3.051 0.709 0.827", "H 1.543 0.816 2.684", "H 0.986 1.984 0.678", "H -0.549 2.470 -1.427", "H 0.775 3.440 -1.803", "H 0.949 1.732 -1.950", "H -0.038 2.654 -3.020", "H 3.017 -2.166 -1.985", "H 2.860 -0.636 -1.735", "H -1.643 1.500 2.693", "H -1.662 0.148 1.943", "H -2.766 2.002 -0.921", "H -2.028 1.881 0.438"], "intermediate 1": ["Si -0.431 -3.236 1.801", "O -0.190 -1.780 1.095", "Si 0.270 -1.435 -0.661", "Si -1.856 -0.481 -0.966", "Si 2.204 -0.235 -0.064", "F 0.740 -1.117 -2.429", "N -0.555 0.495 2.595", "O -0.428 2.963 -1.549", "O 0.667 1.333 -3.455", "O 0.234 2.704 1.080", "H -1.490 -4.018 1.106", "H -0.853 -3.013 3.209", "H 0.809 -4.059 1.802", "H 0.424 -2.889 -0.956", "H -2.894 -1.528 -0.732", "H -2.126 0.105 -2.308", "H -2.115 0.586 0.041", "H 3.412 -1.058 -0.368", "H 2.358 1.030 -0.835", "H 2.282 0.114 1.383", "H -1.542 0.594 2.855", "H -0.421 -0.400 2.054", "H 0.011 0.470 3.449", "H -0.264 1.316 2.007", "H -0.027 2.370 -2.234", "H -0.212 3.862 -1.838", "H 0.082 1.297 -4.227", "H 0.690 0.407 -3.110", "H 0.030 2.759 0.111", "H 1.191 2.844 1.145"], "held point 2": ["Si -1.479 2.472 0.412", "O -0.227 1.567 -0.221", "Si 1.331 1.210 0.172", "Si 1.764 -1.067 0.555", "Si -0.491 0.096 3.334", "F 2.184 1.639 -1.167", "N -2.209 -1.413 0.752", "O 2.820 -0.122 -3.363", "O 0.706 -1.978 -3.089", "O -1.366 -0.510 -1.828", "H -2.642 1.586 0.625", "H -1.819 3.512 -0.586", "H -1.047 3.099 1.680", "H 1.799 2.140 1.221", "H 2.886 -1.485 -0.331", "H 2.193 -1.248 1.962", "H 0.589 -1.914 0.255", "H -0.080 -1.023 4.286", "H 0.664 1.042 3.640", "H -1.528 0.761 4.234", "H -1.959 -1.130 -0.222", "H -3.195 -1.198 0.932", "H -2.058 -2.421 0.868", "H -1.602 -0.885 1.454", "H 2.687 0.529 -2.652", "H 3.665 -0.546 -3.148", "H -0.012 -1.467 -2.661", "H 1.445 -1.339 -3.181", "H -2.054 -0.223 -2.449", "H -0.967 0.314 -1.485"], "intermediate 2": ["Si 1.061 -1.687 -2.423", "O 1.217 -1.571 -0.790", "Si 0.860 -2.225 0.676", "Si 0.210 -0.695 2.312", "Si -2.189 -2.152 0.141", "F 2.385 -2.677 1.176", "N 1.649 1.644 -0.661", "O 0.933 3.558 1.267", "O -1.006 0.774 -1.020", "O -1.656 2.901 0.642", "H -0.363 -1.804 -2.812", "H 1.802 -2.876 -2.913", "H 1.644 -0.462 -3.016", "H 0.220 -3.556 0.590", "H -0.892 -1.257 3.133", "H 1.336 -0.379 3.245", "H -0.222 0.586 1.707", "H -3.560 -1.510 -0.026", "H -2.311 -3.232 -0.921", "H -2.476 -2.997 1.369", "H 0.704 1.260 -0.888", "H 2.259 0.889 -0.333", "H 1.530 2.367 0.090", "H 2.065 2.070 -1.496", "H -0.031 3.385 1.119", "H 1.100 3.290 2.183", "H -1.419 0.742 -1.897", "H -1.204 -0.108 -0.603", "H -1.508 2.153 0.017", "H -2.137 3.569 0.131"], "saddle 1": ["Si -0.585 -0.973 2.036", "O 0.251 -1.510 0.709", "Si 0.316 -2.720 -0.388", "Si 0.647 -1.938 -2.578", "Si -2.659 -0.165 -1.234", "F 1.658 -3.577 -0.015", "N 2.204 0.882 0.103", "O 1.670 2.327 2.497", "O -0.128 1.612 -1.041", "O -0.575 3.079 1.142", "H -1.417 -2.079 2.567", "H -1.443 0.165 1.648", "H 0.404 -0.541 3.050", "H -0.807 -3.660 -0.182", "H 1.626 -0.822 -2.563", "H 1.199 -3.057 -3.386", "H -0.626 -1.482 -3.186", "H -3.309 -0.398 -2.580", "H -2.482 -1.588 -0.745", "H -3.840 0.283 -0.400", "H 2.240 -0.130 0.254", "H 1.317 1.137 -0.440", "H 3.039 1.175 -0.413", "H 2.165 1.365 1.027", "H 0.806 2.614 2.103", "H 1.430 1.726 3.219", "H -0.089 2.115 -1.870", "H -1.171 0.874 -1.159", "H -0.448 2.553 0.295", "H -1.393 2.731 1.529"], "the products' complex": ["Si 0.757 0.093 2.155", "O 0.927 -0.195 0.555", "Si 1.030 0.958 -0.841", "Si 3.211 0.161 -1.223", "Si -2.106 3.483 0.003", "F 1.106 2.063 -2.214", "N 0.669 -2.814 -0.227", "O -0.296 0.154 -1.543", "O -2.478 -0.581 -0.089", "O -2.014 -3.190 0.527", "H 1.896 0.883 2.697", "H -0.495 0.836 2.456", "H 0.714 -1.215 2.858", "H 0.754 2.120 0.056", "H 3.214 -1.329 -1.323", "H 4.093 0.492 -0.064", "H 3.906 0.672 -2.441", "H -3.405 4.203 0.028", "H -1.846 2.997 -1.373", "H -2.168 2.335 0.937", "H 0.833 -1.812 0.057", "H 0.768 -2.906 -1.243", "H 1.350 -3.427 0.231", "H -0.304 -3.080 0.059", "H -0.550 0.529 -2.400", "H -1.028 4.412 0.420", "H -2.513 0.010 0.678", "H -1.675 -0.293 -0.595", "H -2.243 -2.236 0.373", "H -2.109 -3.323 1.482"], "saddle 2": ["Si -1.086 0.342 -3.724", "O -1.690 0.808 -2.271", "Si -1.173 1.115 -0.691", "Si 0.257 2.943 -0.876", "Si -0.679 1.582 2.147", "F -0.428 -0.350 -0.445", "N 2.154 -0.205 0.904", "O -1.084 -2.218 2.673", "O 0.179 -2.977 -1.264", "O 1.264 -2.781 1.312", "H -1.072 -1.139 -3.832", "H 0.304 0.841 -3.896", "H -1.943 0.899 -4.798", "H -2.484 1.213 -0.016", "H -0.229 4.031 0.012", "H 1.633 2.560 -0.457", "H 0.364 3.506 -2.258", "H -1.439 0.493 2.896", "H -1.603 2.748 2.425", "H 0.409 1.851 3.174", "H 2.935 0.052 1.516", "H 2.443 -0.102 -0.074", "H 1.854 -1.206 1.084", "H 1.351 0.426 1.084", "H -1.203 -1.252 2.739", "H -1.134 -2.533 3.589", "H 0.816 -2.994 -1.994", "H -0.099 -2.045 -1.198", "H 0.940 -2.986 0.406", "H 0.443 -2.623 1.835"]}, "run_times": ["search by a learned potential (OrbMol-v2) plus a model of solvation (30 atoms): 725 s on 32 vCPUs (Intel Xeon).", "convergence of saddles, with the descents to their ends, by B3LYP-D4 in C-PCM water, in PySCF, 5 runs (30 atoms): 632 to 1,361 s each on 8 vCPUs (AMD EPYC, Intel Xeon).", "relaxation of the lowest candidates by B3LYP-D4 in C-PCM water, in PySCF, 4 runs (30 atoms): 493 to 781 s each on 8 vCPUs (AMD EPYC, Intel Xeon).", "vibrations by B3LYP-D4 in C-PCM water, in PySCF, 8 runs (30 atoms): 521 to 1,108 s each on 32 vCPUs (AMD EPYC, Intel Xeon).", "search by a learned potential (OrbMol-v2) plus a model of solvation, 3 runs (12 to 15 atoms): 94 to 397 s each on 16 vCPUs (AMD EPYC).", "relaxation of the lowest candidates by B3LYP-D4 in C-PCM water, in PySCF, 5 runs (2 to 15 atoms): 12 to 197 s each on 4 vCPUs (AMD EPYC).", "vibrations by B3LYP-D4 in C-PCM water, in PySCF (15 atoms): 179 s on 16 vCPUs (Intel Xeon).", "vibrations by B3LYP-D4 in C-PCM water, in PySCF, 4 runs (2 to 15 atoms): 7 to 250 s each on 4 vCPUs (AMD EPYC).", "search by a learned potential (OrbMol-v2) plus a model of solvation, 2 runs (2 to 5 atoms): 11 to 16 s each on 4 vCPUs (AMD EPYC).", "def2-TZVPD single points in PySCF, in four functionals in SMD water, and in ωB97M-V also in C-PCM and a vacuum, 13 runs (2 to 30 atoms): 11 to 2,289 s each on 4 vCPUs (AMD EPYC, Intel Xeon)."]}